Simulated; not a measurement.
{"material": "amorphous Fe₇₅Ta₁₆W₉", "nominal_atomic_percent": {"Fe": 75.0, "Ta": 16.0, "W": 9.0}, "how_its_cells_were_made": "The learned potential PET-OMat-S 1.0 cooled 4 melts of about 100 atoms (starting temperature 1800 to 2000 K) at 14 to 43 K/ps, with its pressure corrected to DFT's, to 45% of their starting temperature, and then to 300 K in a few ps. VASP, in r²SCAN at one k-point, with collinear spin from a ferromagnetic start, then relaxed each glass's atoms and volume at 0 K. So fast a quench leaves more disorder than a real glass has, and the composition may really crystallise or unmix.", "cell": "Number 4 of 4. One cell's values scatter about the glass's.", "atoms_in_the_cell": {"Fe": 75, "Ta": 16, "W": 9}, "structure": {"method": "A learned potential's quench, relaxed in r²SCAN by VASP.", "cubic_cell_side_angstrom": 10.965, "positions_angstrom": {"Fe": [[6.56, 1.3, 7.32], [1.98, 10.71, 0.84], [2.89, 4.42, 2.28], [9.47, 8.37, 7.02], [7.28, 2.8, 9.35], [8.47, 6.8, 9.16], [1.75, 1.39, 4.89], [5.36, 8.87, 3.51], [0.9, 8.98, 7.35], [0.07, 5.94, 10.15], [9.31, 10.33, 2.01], [7.21, 9.65, 0.33], [10.75, 10.83, 5.89], [5.06, 4.65, 3.56], [9.74, 2.64, 10.41], [7.17, 5.11, 4.8], [9.04, 4.9, 0.34], [2.78, 7.78, 6.38], [2.04, 7.32, 8.83], [1.25, 5.98, 6.16], [8.26, 9.12, 9.16], [9.1, 10.22, 4.34], [10.46, 1.42, 3.74], [10.09, 6.76, 5.22], [7.87, 0.47, 9.38], [4.32, 6.07, 9.7], [3.44, 2.92, 4.29], [0.16, 5.82, 1.56], [6.71, 10.64, 2.71], [8.12, 1.48, 3.21], [6.62, 4.96, 10.17], [4.76, 2.4, 2.3], [10.91, 2.32, 5.95], [1.81, 2.05, 2.58], [4.86, 9.42, 5.99], [5.83, 2.84, 0.31], [4.6, 7.76, 8.0], [6.91, 8.15, 7.34], [8.56, 1.41, 5.55], [2.61, 2.52, 9.12], [7.82, 8.45, 2.41], [3.75, 3.98, 10.83], [10.26, 8.21, 2.97], [0.73, 1.23, 9.97], [10.23, 10.43, 8.28], [10.88, 1.24, 1.34], [6.5, 10.94, 5.12], [8.2, 6.24, 6.69], [6.2, 5.77, 7.87], [0.49, 8.55, 5.11], [10.6, 8.21, 9.34], [3.23, 0.27, 9.63], [1.36, 9.8, 9.57], [8.12, 10.38, 6.88], [2.18, 4.92, 9.07], [0.39, 3.45, 8.49], [9.9, 3.31, 2.03], [5.47, 8.16, 1.23], [5.08, 5.43, 1.17], [3.14, 8.5, 4.25], [6.45, 6.6, 3.05], [3.11, 8.88, 1.95], [3.18, 9.71, 7.87], [5.2, 1.48, 9.51], [4.0, 6.79, 2.82], [3.05, 1.84, 0.56], [4.93, 4.12, 5.93], [3.58, 5.7, 7.27], [2.34, 10.18, 5.66], [10.64, 6.36, 7.84], [3.05, 5.42, 4.74], [8.87, 3.39, 4.28], [0.93, 8.42, 0.78], [6.25, 7.65, 9.86], [7.26, 6.53, 0.83]], "Ta": [[3.97, 0.25, 3.74], [7.67, 8.24, 4.88], [1.0, 10.22, 3.21], [4.92, 0.01, 0.78], [4.75, 3.65, 8.43], [9.42, 1.78, 7.88], [1.02, 3.67, 0.34], [4.05, 1.26, 6.61], [7.18, 4.0, 2.13], [7.82, 1.32, 0.76], [9.13, 5.89, 3.07], [0.74, 4.1, 3.96], [5.72, 10.11, 8.64], [3.6, 8.72, 10.41], [5.22, 6.77, 5.45], [9.39, 7.73, 0.54]], "W": [[2.27, 3.52, 6.57], [2.5, 6.33, 0.57], [1.44, 0.84, 7.56], [10.0, 4.45, 6.22], [6.13, 2.38, 4.54], [9.94, 10.5, 10.67], [7.39, 3.56, 6.72], [8.96, 4.49, 8.71], [1.43, 6.91, 3.28]]}}, "density": {"method": "The volume that VASP's r²SCAN gave after the learned potential's quench.", "known_error": "Against 31 measured amorphous metals it was 3% high on average, and its root-mean-square error in a change was 9%.", "g_per_cm3": 11.0}}